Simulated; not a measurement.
{"step": "HI* → H* + I*", "face": "CoAl(110)", "about": "Part of a network of reactions for the thermal atomic layer deposition of CoAl on itself. The slab was cut from the crystal at rev-vdW-DF2's lattice (a = 2.839 Å), and is 6.2 Å thick, with its lowest 50% of atoms held and Al and Co outermost. It's the face that NiAl and RhAl have lowest in rev-vdW-DF2, and its surface energy is 5% above that of CoAl's own lowest, (210), at the middle of the film's range of chemical potentials. In rev-vdW-DF2's tests of this slab with Cl, CO and an adatom, a finer k-mesh than the energies' moved an energy of adsorption by up to 0.02 eV (0.8%), a wider cell (where the site was the same) by 0.006 eV (0.3%), and more held layers by 0.04 eV (1.9%), where the percentages are of those energies' mean size. The clean slab has no moment in rev-vdW-DF2, but r²SCAN+rVV10 has a magnetic state that is 41 meV an atom lower, which isn't used.", "method": "Plane-wave PAW DFT in our DFT code. rev-vdW-DF2 made the structures and vibrations, from starts that learned potentials proposed, and r²SCAN+rVV10, optB88-vdW and RPBE are single points on those structures. optB88-vdW is close kin to rev-vdW-DF2, so their agreement shows little, and RPBE has no dispersion, so it binds large fragments too weakly. A star marks what is adsorbed. Each fragment is alone in its cell on a clean face, where a film that grows is crowded and rough. Energies are electronic, with no zero-point energy unless they say so. The slab is Al32Co32, with its lowest 32 atoms held, in a cell of 0.91 nm² by 22.5 Å, with a dipole correction. Its k-mesh is 2×2 shifted for structures and 3×3 shifted for energies, which are extrapolated from a Gaussian smearing of 0.2 eV. Each energy had a search for lower electronic states. rev-vdW-DF2's also tested for a magnet, and the other methods have spin only where it found one. Wavenumbers are with the slab held still, so by the reduced mass the stretch of a bond to one of its atoms is too low, by up to about half where that atom is much the lighter. Reactants and products are each at their lowest found, and apart, from runs that aren't among those timed here. Free molecules and solids were relaxed in rev-vdW-DF2 too, in cells and meshes of their own, and each method has one cutoff for them and the slab. Atoms count as bonded within 1.22 times the sum of their covalent radii plus 0.1 Å, and hollows of different stacking aren't told apart.", "search": "The learned potential PET-MAD began 18 scans and 40 guesses with the bonds half made, and refined the lowest, which it also tried at 24 other places. Another learned potential climbed from 32 copies of the lowest tops. DFT tried 3 of the lowest paths, and a lower one may exist. Moves between sites and conformers are taken to be faster than the step. One calculator jumped between all these structures, which is the likely cause of any warning on its trajectory's energy.", "known_errors": ["Against 15 barriers of small molecules on Ru, Rh, Ir and NiAl, derived from measurements (three are those of functionals that match molecular beams, one of them RPBE), the mean absolute error was 0.41 eV (46% of the mean size) in rev-vdW-DF2, 0.50 (55%) in r²SCAN+rVV10, 0.35 (39%) in optB88-vdW and 0.16 (18%) in RPBE. On average rev-vdW-DF2 put the 7 from the gas 0.56 eV (77%) too low, the 5 splittings on the surface 0.29 eV (31%) too low and the 3 recombinations 0.28 eV (22%) too high. In rev-vdW-DF2, 29 differences between them of over 0.2 eV (0.87 on average) were 58% off, and 86% had the right sign. So rev-vdW-DF2 missed our pass mark (0.2 eV and 25%, with differences under 50% off and 85% right in sign). RPBE met it. Trends between faces are barely tested. No measured case had a halogen, a precursor or a large ligand, or was on Mo or a silicide.", "A random 162 steps were searched again on PET-MAD alone, about three times as hard and from another seed. In rev-vdW-DF2 its top was over 0.1 eV lower (about 14% of a typical barrier) in 24, and that much higher in 11. Only 10 of the lower ones were converged saddles that lead to the products, and those were at most 0.5 eV lower.", "As a test of the program alone, VASP made r²SCAN+rVV10 single points on the same structures for 1099 steps of smaller fragments without spin. Its barriers differed from our DFT code's by a mean 0.004 eV (0.6% of their mean size), and by at most 0.03."], "outcome": "The top is a saddle that was converged on DFT's forces, with a negative curvature along its mode. DFT relaxations from its two sides gave the structures before and after it. Those could stop at 0.05 eV/Å, so either may be a shelf and no true minimum. The saddle's mode hardly changes the reacting I–H distance, so it's mainly another motion, such as a turn, a slide or an approach to the slab.", "top_above_the_reactants_eV": {"rev-vdW-DF2": 0.03, "r²SCAN+rVV10": 0.03, "optB88-vdW": 0.04, "RPBE": 0.06, "range": "0.03 eV, of values near zero (0.01 eV without RPBE)"}, "top_above_the_free_molecule_eV": {"rev-vdW-DF2": -0.63, "r²SCAN+rVV10": -0.74, "optB88-vdW": -0.59, "RPBE": -0.07, "range": "0.67 eV, 132% of their mean size (0.15 eV without RPBE)", "signs": "agree"}, "reaction_energy_eV": {"rev-vdW-DF2": -2.25, "r²SCAN+rVV10": -2.48, "optB88-vdW": -2.19, "RPBE": -2.12, "range": "0.36 eV, 16% of their mean size (0.29 eV without RPBE)", "signs": "agree"}, "rates": {"about": "By transition-state theory, at kT/h over the highest in free energy of the top and the two sides, with no tunnelling, diffusion or count of equivalent paths. Where two fragments meet, a constant is per site, and is to be multiplied by both coverages. The adsorbate's atoms vibrate harmonically on a rigid slab, with imaginary modes and those under 50 cm⁻¹ raised to that, which understates the entropy of what is loosely bound.", "°C": [200, 300, 400], "forward": {"rev-vdW-DF2_zero_point_change_to_the_top_eV": -0.02, "rev-vdW-DF2_prefactor_over_the_top_at_300_°C_per_s": "1.8e+12", "log10_rate_constant_per_s": {"rev-vdW-DF2": [12.2, 12.2, 12.2], "r²SCAN+rVV10": [12.2, 12.2, 12.3], "optB88-vdW": [12.1, 12.1, 12.2], "RPBE": [11.8, 11.9, 12.0], "range": [0.4, 0.3, 0.3], "range_without_RPBE": [0.1, 0.1, 0.1]}}, "backward": {"rev-vdW-DF2_zero_point_change_to_the_top_eV": -0.03, "rev-vdW-DF2_prefactor_over_the_top_at_300_°C_per_s": "6.0e+12", "log10_rate_constant_per_s": {"rev-vdW-DF2": [-11.3, -7.0, -4.1], "r²SCAN+rVV10": [-13.7, -9.0, -5.7], "optB88-vdW": [-10.8, -6.6, -3.7], "RPBE": [-10.3, -6.2, -3.3], "range": [3.4, 2.8, 2.4], "range_without_RPBE": [2.9, 2.4, 2.0]}}, "from_the_gas": {"about": "Of an ideal gas that is trapped at every collision, and then either leaves or takes this step, on 15 sites a nm².", "collisions_per_site_and_s_at_10_Pa": [7100.0, 6500.0, 6000.0], "log10_chance_per_collision": {"rev-vdW-DF2": [0.0, 0.0, 0.0], "r²SCAN+rVV10": [0.0, 0.0, 0.0], "optB88-vdW": [0.0, 0.0, 0.0], "RPBE": [-2.1, -2.1, -2.1], "range": [2.1, 2.1, 2.1], "range_without_RPBE": [0.0, 0.0, 0.0]}}}, "in_rev-vdW-DF2": {"apart": {"HI*": "I to 1 Co", "H*": "H to 2 Co", "I*": "I to 2 Al and 2 Co"}, "along_the_path": {"before": {"eV_against_the_top_on_the_structures_mesh": -0.03, "parting_I1–H2_Å": 1.67, "bonded": "I to 1 Co"}, "top": {"eV_against_the_top_on_the_structures_mesh": 0.0, "parting_I1–H2_Å": 1.69, "bonded": "I to 1 Co"}, "after": {"eV_against_the_top_on_the_structures_mesh": -2.15, "parting_I1–H2_Å": 3.23, "bonded": "I to 2 Al and 2 Co; H to 2 Co"}}, "at_the_top": {"bonds_to_the_slab_Å": {"I1–Co(s)": [2.55]}, "own_bonds_Å": {"I1–H2": 1.69}, "bader_charge_e": 0.05, "bader_charges_e": {"I1": 0.11, "H2": -0.06}, "work_function_eV": {"clean": 5.0, "with_it": 4.44}, "d_band_centre_of_the_bonded_atoms_when_clean_eV": -0.72, "largest_move_of_a_slab_atom_Å": 0.14, "wavenumbers_cm-1": "67i 41 96 207 230 1753", "structure_Å": "I1 0.00 0.00 2.45; H2 0.97 1.38 2.45; Co(s) -0.22 -0.31 -0.07"}}, "notes": ["No barrier was sought between the gas and its adsorbed state."], "run_times": ["a search for a fragment's poses with the learned potential PET-MAD (66 atoms): 158 s on 16 vCPUs (AMD EPYC).", "a search for a step's saddles with the learned potential PET-MAD (66 atoms): 1,062 s on 16 vCPUs (AMD EPYC).", "rev-vdW-DF2 search for a saddle and its ends in our DFT code, with the learned potential PET-MAD choosing the steps, 2 runs (66 atoms): 399 to 435 s each on 16 vCPUs (AMD EPYC, Intel Xeon).", "rev-vdW-DF2 relaxation of a slab in our DFT code (64 atoms): 17 s on 16 vCPUs (AMD EPYC).", "rev-vdW-DF2 single point on a slab in our DFT code, with a search for lower electronic states, 3 runs (64 to 66 atoms): 11 to 392 s each on 16 vCPUs (AMD EPYC).", "r²SCAN+rVV10 single point on a slab in our DFT code, with a search for lower electronic states, 2 runs (64 to 66 atoms): 62 to 126 s each on 16 vCPUs (AMD EPYC).", "optB88-vdW single point on a slab in our DFT code, with a search for lower electronic states, 2 runs (64 to 66 atoms): 23 to 40 s each on 16 vCPUs (AMD EPYC).", "RPBE single point on a slab in our DFT code, with a search for lower electronic states, 2 runs (64 to 66 atoms): 15 to 22 s each on 16 vCPUs (AMD EPYC).", "searches for saddles and their ends with a learned potential, and not DFT (66 atoms): 19 s on one shared H100.", "rev-vdW-DF2 force constants of an adsorbate by finite differences in our DFT code (66 atoms): 125 s on 16 vCPUs (AMD EPYC)."]}